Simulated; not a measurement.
{"title": "On LaF₃(0001), one La atom takes 1 CF₃COO in exchange for the surface's halide", "sort": "ligand exchange", "process": "A model of a step in thermal atomic layer etching. Materials and reagents are varied systematically, so this pair needn't be a known or workable etch.", "surface": "LaF₃(0001). The reacting atom is one of the top La atoms, chosen for its low coordination. It starts with 9 F as neighbours, of which no F is terminal.", "notation": "Each energy is that of its equation's right side less the left, so it's negative where energy is released. What isn't in square brackets is a gas.", "series": [{"series": "On fluorides and fluorinated surfaces, a metal atom takes 1 CF₃COO in exchange for the surface's halide", "what_changes": "the surface", "here": "LaF₃(0001)"}, {"series": "On LaF₃(0001), one La atom takes 1 of an anionic ligand in exchange for the surface's halide", "what_changes": "the ligand", "here": "CF₃COO"}, {"series": "On LaF₃(0001), one La atom takes one CF₃COO after another", "what_changes": "their number", "here": 1}], "method": {"slab": "The slab was cut from the crystal, at r²SCAN+rVV10's lattice, as a stoichiometric and nonpolar one whose ending the learned potential PET-MAD chose. Both its sides were relaxed in r²SCAN+rVV10 before its lowest atoms were held. For this record DFT relaxed all but the 24 held atoms of the slab's 108 (La₂₇F₈₁), in a periodic cell of 12.39 by 12.39 Å at 60° (1.33 nm²) that is 30 Å high.", "dft": "Plane-wave PAW DFT in our DFT code, with a cutoff of 570 eV (around which the plane waves fade out), the Γ point alone, Gaussian smearing of 0.02 eV and a dipole correction. Each gas is one molecule in a box, at the same cutoff. Structures were converged on r²SCAN+rVV10's own forces, to 0.03 eV/Å unless a doubt says otherwise, by our optimiser, in which a learned potential only chooses the next point. Each energy is then a single point with a search for lower electronic states, magnetic ones included. The values in HSE06-D3(BJ), rev-vdW-DF2, RPBE and ωB97M-V are such single points on r²SCAN+rVV10's structures, and not those methods' own minima or saddles. RPBE has no dispersion term, so can put a state that dispersion binds, as it does a large adsorbed molecule, far too high.", "search": "Each changed surface was searched with the potential PET-MAD-S 1.6, learned from r²SCAN without spin, with D3(BJ) added, in 144 to 480 relaxations from random starts, short hot dynamics, ligands placed anew and hops of anions. Only forms in which every ligand is whole and bonded to the reacting atom, and no other metal atom has moved by over 1.6 Å, were counted. Those counts include a deeper search, from new starts and with more moves of anions, for the surface without its La atom and 3 F. The vacancy was also searched without the limit on moves, which gained 0.1 eV at most. Molecules' shapes and spins were searched with the learned potential OrbMol-v2. DFT relaxed the lowest one or few of each, and its own lowest is given. A lower form may exist.", "crystal": "The bulk crystal is LaF₃ in the space group P-3c1, relaxed in r²SCAN+rVV10, with a 4×4×3 mesh of k-points."}, "known_errors": ["This sort missed our check against the temperatures at which chlorosilanes and TiCl₄ begin to etch fluoride powders, which tests only an order. Over 17 cases, the energy of an atom's whole removal from one flat face in r²SCAN+rVV10 put 28 of 38 like pairs (74%) in the measured order, where the mark was 75% and chance gives 50%. Those cases rest on seven slabs, and no other ligand or sort of surface was tested.", "A search with twice the effort and another seed led DFT to a form of one of the changed surfaces over 0.1 eV lower in 11 of 46 repeated cases (by up to 1.33 eV). Those repeats were made without any deeper search. On halides, slabs with 1.5 to 2.1 times the atoms changed 12 cases' energies by 0.076 eV on average (2.1% of their mean size), and by at most 0.22. VASP, on the same structures and where it found the same total moments, changed 26 cases' energies by 0.035 eV on average (1.3% of their mean size), and by at most 0.18. A finer k-mesh changed 24 cases' energies by 0.007 eV on average (0.2% of their mean size), and by at most 0.08.", "With two or more ligands on the atom, one search alone can miss a far lower form. ", "Molecules and crystals passed our check of the changes between like cases, against measured or tabulated enthalpies, which include the vibrations that these energies lack. r²SCAN+rVV10's mean errors, with their shares of the enthalpies' mean size, were 0.17 eV (5%) for 19 sublimations of halides, 0.10 eV (9%) for 13 gaseous dimers and adducts, 0.31 eV (33%) for 9 gas reactions that each exchange two to four F for Cl (half of it from InF₃ alone) and 0.33 eV (35%) for 4 reactions that form gaseous acetylacetonates. In the first two groups its values mostly lie above the enthalpies. On r²SCAN+rVV10's structures the four shares were 4, 8, 50 and 52% in HSE06-D3(BJ); 11, 10, 39 and 46% in rev-vdW-DF2; 43, 42, 41 and 53% in RPBE; 4, 5, 35 and 24% in ωB97M-V.", "Energies are electronic ones, extrapolated to no smearing, with no zero-point, thermal or entropy terms and no spin–orbit coupling. They hold for this slab and coverage, and the slab's size wasn't varied for this case.", "These are differences between minima. No barrier was calculated, nor any decomposition of the ligands, and each gas is the one written molecule, though some would condense or form larger ones."], "values": [{"quantity": "energy to take up the last ligand from its acid", "definition": "[the starting surface] + CF₃COOH → [the surface with 1 CF₃COO on its La atom and 1 F fewer] + HF", "eV": {"r²SCAN+rVV10": -0.27, "HSE06-D3(BJ)": -0.24, "rev-vdW-DF2": -0.14, "RPBE": 0.48, "ωB97M-V": -0.33}, "agreement": "The 4 methods with dispersion agree on the sign, and span 0.19 eV, or 70% of r²SCAN+rVV10's value. RPBE, without dispersion, has the opposite sign to r²SCAN+rVV10."}, {"quantity": "energy for the atom to leave with its ligands", "definition": "[the surface with 1 CF₃COO on its La atom and 1 F fewer] → [the surface without its La atom and 3 F] + LaF₂(CF₃COO)", "eV": {"r²SCAN+rVV10": 6.31, "HSE06-D3(BJ)": 5.82, "rev-vdW-DF2": 5.25, "RPBE": 2.45, "ωB97M-V": 6.51}, "agreement": "The 4 methods with dispersion agree on the sign, and span 1.26 eV, or 20% of r²SCAN+rVV10's value. RPBE, without dispersion, has the same sign as r²SCAN+rVV10."}, {"quantity": "energy for the atom to leave as its plain halide", "definition": "[the starting surface] → [the surface without its La atom and 3 F] + LaF₃", "eV": {"r²SCAN+rVV10": 6.3, "HSE06-D3(BJ)": 5.88, "rev-vdW-DF2": 5.32, "RPBE": 3.04, "ωB97M-V": 6.5}, "agreement": "The 4 methods with dispersion agree on the sign, and span 1.18 eV, or 19% of r²SCAN+rVV10's value. RPBE, without dispersion, has the same sign as r²SCAN+rVV10."}, {"quantity": "energy of the whole removal from this site", "definition": "[the starting surface] + CF₃COOH → [the surface without its La atom and 3 F] + LaF₂(CF₃COO) + HF", "eV": {"r²SCAN+rVV10": 6.04, "HSE06-D3(BJ)": 5.58, "rev-vdW-DF2": 5.12, "RPBE": 2.94, "ωB97M-V": 6.19}, "agreement": "The 4 methods with dispersion agree on the sign, and span 1.07 eV, or 18% of r²SCAN+rVV10's value. RPBE, without dispersion, has the same sign as r²SCAN+rVV10."}, {"quantity": "energy of the whole removal from the bulk crystal", "definition": "[one La atom's share of the bulk crystal] + CF₃COOH → LaF₂(CF₃COO) + HF", "eV": {"r²SCAN+rVV10": 4.31, "HSE06-D3(BJ)": 4.11, "rev-vdW-DF2": 3.72, "RPBE": 2.27, "ωB97M-V": 4.42}, "agreement": "The 4 methods with dispersion agree on the sign, and span 0.70 eV, or 16% of r²SCAN+rVV10's value. RPBE, without dispersion, has the same sign as r²SCAN+rVV10."}], "states": {"about": "All of these are r²SCAN+rVV10's, unless a key names another method. An atom's number is its place in the cell, and a bonded neighbour is any atom within about 1.3 times the sum of the covalent radii. A slab's gap and edges are those of the whole thin slab at its k-points, surface states and underside included, so they aren't the material's own. Where a molecule has no bound empty level, its LUMO is a state of its box. The dipole is the whole cell's, and is positive where its positive end is on top. Numbers differ from state to state. Positions are those of the reacting atom, its ligands and their bonded neighbours, or of the atoms around a vacancy, with the vacuum along +z.", "each": [{"state": "the starting surface", "formula": "La₂₇F₈₁", "bonded_neighbours_Å": {"La27": "9 F at 2.37 to 2.97"}, "bonds_that_tie_it_to_the_surface_Å": {"La27": [2.37, 2.41, 2.42, 2.43, 2.48, 2.49, 2.51, 2.59, 2.97]}, "bader_charges_e": {"La27": 2.39}, "gap_eV": {"r²SCAN+rVV10": 6.93, "HSE06-D3(BJ)": 9.03}, "band_edges_from_the_vacuum_eV": {"r²SCAN+rVV10": {"highest_filled": -8.97, "lowest_empty": -2.04}, "HSE06-D3(BJ)": {"highest_filled": -10.04, "lowest_empty": -1.01}}, "dipole_e_Å": 0.01, "positions_Å": "La27 4.07 2.27 14.47; F65 6.55 1.16 13.26; F75 4.26 2.13 12.07; F83 3.93 4.47 13.26; F84 1.91 1.52 13.26; F85 4.13 0.00 13.67; F86 2.06 3.58 15.10; F87 6.19 3.58 14.66; F98 5.65 0.96 15.67; F99 2.54 0.83 15.67"}, {"state": "the surface with 1 CF₃COO on its La atom and 1 F fewer", "formula": "La₂₇C₂O₂F₈₃", "other_starts_relaxed_by_dft_lie_higher_by_eV": [0.0, 0.01, 0.05], "bonded_neighbours_Å": {"La27": "9 F at 2.39 to 2.99, O114 2.58"}, "bonds_that_tie_it_to_the_surface_Å": {"La27": [2.39, 2.41, 2.42, 2.47, 2.51, 2.53, 2.55, 2.68, 2.99]}, "ligands'_bonds_to_metal_atoms_Å": ["CF₃COO: O108–La5 2.66, O108–La22 2.61, F113–La5 2.83, O114–La27 2.58"], "rise_from_its_starting_place_Å": 0.07, "bader_charges_e": {"La27": 2.39, "O108": -1.29, "O114": -1.23, "sum over the ligands": -0.81}, "gap_eV": {"r²SCAN+rVV10": 5.49, "HSE06-D3(BJ)": 7.04}, "band_edges_from_the_vacuum_eV": {"r²SCAN+rVV10": {"highest_filled": -8.14, "lowest_empty": -2.65}, "HSE06-D3(BJ)": {"highest_filled": -9.1, "lowest_empty": -2.06}}, "dipole_e_Å": -0.16, "positions_Å": "La5 2.09 6.05 14.44; La22 6.18 6.06 14.44; La27 4.10 2.27 14.54; F65 6.55 1.18 13.24; F75 4.25 2.17 12.07; F83 1.88 1.48 13.26; F84 4.13 0.02 13.68; F85 2.03 3.64 15.02; F86 6.22 3.60 14.60; F96 3.97 4.53 13.37; F97 5.75 0.94 15.65; F98 2.49 0.85 15.67; O108 4.17 5.43 15.98; C109 3.87 4.54 16.83; C110 2.84 5.03 17.89; F111 2.35 4.05 18.63; F112 3.37 5.96 18.68; F113 1.79 5.60 17.22; O114 4.25 3.37 16.87"}, {"state": "CF₃COOH", "formula": "C₂HO₂F₃", "bonded_neighbours_Å": {"H1": "O2 0.97"}, "bader_charges_e": {"H1": 0.61, "O8": -1.18}}, {"state": "HF", "formula": "HF", "bonded_neighbours_Å": {"H1": "F2 0.92"}, "bader_charges_e": {"H1": 0.72, "F2": -0.72}}, {"state": "the surface without its La atom and 3 F", "formula": "La₂₆F₇₈", "other_starts_relaxed_by_dft_lie_higher_by_eV": [0.05, 0.15], "bonded_neighbours_Å": {"F82": "La15 2.37, La26 2.47, La14 2.67", "F73": "La25 2.37, La26 2.58, La24 2.66", "F81": "La5 2.45, La24 2.46, La22 2.61", "F94": "La7 2.43, La19 2.55, La25 2.61", "F84": "La19 2.33, La22 2.37", "F83": "La7 2.31, La14 2.42", "F95": "La14 2.32, La15 2.37", "La15": "8 F at 2.37 to 2.96"}, "gap_eV": {"r²SCAN+rVV10": 6.39, "HSE06-D3(BJ)": 8.53}, "dipole_e_Å": 0.2, "positions_Å": "La15 0.14 2.26 14.46; F73 4.30 2.24 11.92; F81 4.04 4.77 13.41; F82 2.01 1.29 13.35; F83 4.10 -0.75 15.29; F84 -5.83 3.83 15.07; F94 6.53 1.07 13.49; F95 1.17 0.60 15.81"}, {"state": "LaF₂(CF₃COO)", "formula": "LaC₂O₂F₅", "bonded_neighbours_Å": {"La1": "F3 2.09, F2 2.09, O10 2.48, O4 2.49, C5 2.81"}, "bader_charges_e": {"La1": 2.26, "F2": -0.74, "F3": -0.74, "O4": -1.24, "O10": -1.24}, "homo_lumo_gap_eV": {"r²SCAN+rVV10": 5.91, "HSE06-D3(BJ)": 7.06}, "positions_Å": "La1 8.29 7.73 9.96; F2 8.57 6.65 11.73; F3 6.40 8.58 9.66; O4 9.60 7.06 7.95; C5 10.35 8.05 8.09; C6 11.48 8.28 7.05; F7 12.65 8.47 7.68; F8 11.61 7.25 6.22; F9 11.21 9.37 6.33; O10 10.25 8.91 9.00"}, {"state": "LaF₃", "formula": "LaF₃", "bonded_neighbours_Å": {"La1": "F2 2.10, F3 2.10, F4 2.10"}, "bader_charges_e": {"La1": 2.24, "F4": -0.75}}]}, "run_times": ["r²SCAN+rVV10 relaxation in our DFT code, with the learned potential PET-MAD choosing the steps, 11 runs (104 to 114 atoms): 36 to 249 s each on 16 vCPUs (AMD EPYC, Intel Xeon).", "r²SCAN+rVV10 single point in our DFT code, with a search for lower electronic states, 11 runs (104 to 114 atoms): 54 to 181 s each on 16 vCPUs (AMD EPYC, Intel Xeon).", "search for low forms with the learned potential PET-MAD and D3(BJ), 5 runs (104 to 114 atoms): 1,548 to 3,701 s each on 16 vCPUs (AMD EPYC, Intel Xeon).", "search for low forms with the learned potential PET-MAD and D3(BJ) (108 atoms): 1,878 s on 32 vCPUs (AMD EPYC).", "rev-vdW-DF2 single point in our DFT code, with a search for lower electronic states, 4 runs (104 to 114 atoms): 42 to 170 s each on 16 vCPUs (AMD EPYC, AMD EPYC 9755).", "RPBE single point in our DFT code, with a search for lower electronic states, 4 runs (104 to 114 atoms): 34 to 104 s each on 16 vCPUs (AMD EPYC, AMD EPYC 9755).", "HSE06-D3(BJ) single point in our DFT code, with a search for lower electronic states, 3 runs (104 to 114 atoms): 15 to 17 s each on one H100.", "ωB97M-V single point in our DFT code, with a search for lower electronic states, 3 runs (104 to 108 atoms): 33 to 36 s each on one H200.", "ωB97M-V single point in our DFT code, with a search for lower electronic states (114 atoms): 42 s on one H100.", "search for a molecule's low forms with the learned potential OrbMol-v2, 4 runs (2 to 10 atoms): 16 to 22 s each on 8 vCPUs (AMD EPYC, Intel Xeon).", "r²SCAN+rVV10 relaxation of a molecule in our DFT code, with the learned potential OrbMol-v2 choosing the steps, 4 runs (2 to 10 atoms): 12 to 31 s each on 16 vCPUs (AMD EPYC).", "r²SCAN+rVV10 single point of a molecule in our DFT code, with a search for lower electronic states, 3 runs (2 to 8 atoms): 30 to 38 s each on 8 vCPUs (AMD EPYC).", "rev-vdW-DF2 single point of a molecule in our DFT code, with a search for lower electronic states, 3 runs (2 to 8 atoms): 18 to 27 s each on 8 vCPUs (AMD EPYC).", "RPBE single point of a molecule in our DFT code, with a search for lower electronic states, 3 runs (2 to 8 atoms): 9 to 14 s each on 8 vCPUs (AMD EPYC).", "HSE06-D3(BJ) single point of a molecule in our DFT code, with a search for lower electronic states (8 atoms): 15 s on one H200.", "ωB97M-V single point of a molecule in our DFT code, with a search for lower electronic states (8 atoms): 19 s on one H200.", "HSE06-D3(BJ) single point of a molecule in our DFT code, with a search for lower electronic states, 2 runs (2 to 4 atoms): 19 to 27 s each on 8 vCPUs (AMD EPYC).", "ωB97M-V single point of a molecule in our DFT code, with a search for lower electronic states, 2 runs (2 to 4 atoms): 66 to 84 s each on 8 vCPUs (AMD EPYC).", "r²SCAN+rVV10 single point of a molecule in our DFT code, with a search for lower electronic states (10 atoms): 62 s on 16 vCPUs (Intel Xeon).", "rev-vdW-DF2 single point of a molecule in our DFT code, with a search for lower electronic states (10 atoms): 206 s on 16 vCPUs (Intel Xeon).", "RPBE single point of a molecule in our DFT code, with a search for lower electronic states (10 atoms): 31 s on 16 vCPUs (Intel Xeon).", "HSE06-D3(BJ) single point of a molecule in our DFT code, with a search for lower electronic states (10 atoms): 12 s on one H100.", "ωB97M-V single point of a molecule in our DFT code, with a search for lower electronic states (10 atoms): 20 s on one H100.", "HSE06-D3(BJ) single point in our DFT code, with a search for lower electronic states (104 atoms): 16 s on one H200.", "r²SCAN+rVV10 single point of the bulk crystal in our DFT code, with a search for lower electronic states (24 atoms): 11 s on 16 vCPUs (AMD EPYC).", "rev-vdW-DF2 single point of the bulk crystal in our DFT code, with a search for lower electronic states (24 atoms): 9 s on 16 vCPUs (AMD EPYC).", "RPBE single point of the bulk crystal in our DFT code, with a search for lower electronic states (24 atoms): 9 s on 16 vCPUs (AMD EPYC).", "HSE06-D3(BJ) single point of the bulk crystal in our DFT code, with a search for lower electronic states (24 atoms): 364 s on 16 vCPUs (AMD EPYC).", "ωB97M-V single point of the bulk crystal in our DFT code, with a search for lower electronic states (24 atoms): 36 s on one H200."]}